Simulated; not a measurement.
{"formula": "BiCuOSe", "space_group": "P4/nmm", "property": "relaxed structure and ground state", "method": {"name": "PBE+D3", "program": "dft", "in_general": "The crystal is relaxed with density functional theory in a plane-wave PAW code, using PBE+D3, with spin. That is PBE, a GGA functional, with the D3(BJ) correction for dispersion forces. DFT starts from a learned potential's guess (PET-MAD or PET-OMat) where that lies near the starting structure, and from the starting structure too where the guess goes far. A few collinear magnetic orders are tried wherever a moment survives, and the relaxation keeps the starting symmetry unless such an order lowers it. All this is at 0 K, for perfectly ordered crystals, without zero-point energy, spin–orbit coupling or a Hubbard U.", "caveats": ["Spin–orbit coupling, which is left out, may narrow or close this gap. In our tests on 266 insulators with bismuth, pooled over methods from PBE and r²SCAN to hybrids and G₀W₀, it took 0.45 eV off the gap in the median, and up to 1.7."]}, "values": {"volume_Å3_per_atom": 17.01, "density_g_per_cm3": 8.97, "formation_energy_eV_per_atom": -0.684, "band_gap_eV": 0.39, "least_direct_gap_eV": 0.51, "magnetic_order": "none"}, "structure": {"origin_choice": 2, "cell": {"a": 3.912, "c": 8.892}, "sites": [["Bi", "2c", 0.25, 0.25, 0.3571], ["Cu", "2a", 0.75, 0.25, 0], ["O", "2b", 0.75, 0.25, 0.5], ["Se", "2c", 0.25, 0.25, 0.8255]], "relaxed_in": "PBE+D3", "starting_structure": "a calculated one from the Materials Project", "before_relaxation": {"space_group": "P4/nmm", "origin_choice": 2, "cell": {"a": 3.95, "c": 9.068}, "sites": [["Bi", "2c", 0.25, 0.25, 0.3602], ["Cu", "2a", 0.75, 0.25, 0], ["O", "2b", 0.75, 0.25, 0.5], ["Se", "2c", 0.25, 0.25, 0.8272]]}}, "notes_on_the_results": {"notes": ["Relaxed BiCuOSe: space group P4/nmm, 8 atoms in the primitive cell, 17.01 Å³ per atom, 8.97 g/cm³", "Neighbours: Bi has 4 O at 2.33 Å and 4 Se at 3.21 Å [BiO₄Se₄ square antiprism]. Cu has 4 Se at 2.50 Å and 4 Cu at 2.77 Å [CuSe₄ tetrahedron, angles 103 to 113°]. O has 4 Bi at 2.33 Å. Se has 4 Cu at 2.50 Å and 4 Bi at 3.21 Å. The shortest Bi–Cu distance is 3.73 Å and Bi–Bi 3.76 Å.", "Formation energy: −0.684 eV per atom, from rhombohedral Bi (space group R-3m), fcc Cu (space group Fm-3m), O₂ molecules and trigonal Se (space group P3_121).", "Magnetism: no moments survive from a start with parallel spins.", "Band gap (PBE+D3): 0.39 eV, indirect, from a point near k = (0.19, 0.17, 0) to Z. The least direct gap is 0.51 eV, at Z. Spin–orbit coupling, which is left out, may narrow or close this gap. In our tests on 266 insulators with bismuth, pooled over methods from PBE and r²SCAN to hybrids and G₀W₀, it took 0.45 eV off the gap in the median, and up to 1.7. Here k is in the reciprocal axes of the conventional cell."]}, "run_times": {"this_calculation": ["PBE+D3 single point, 2 runs (8 atoms): 6 s (64 k-points, spin-polarised) and 10 s (512 k-points) on 4 vCPUs (AMD EPYC).", "PBE+D3 relaxation, 2 runs (8 atoms): 7 s (128 k-points, 7 steps) and 16 s (294 k-points, 5 steps) on 4 vCPUs (AMD EPYC).", "PBE+D3 single point with band energies, 3 runs (8 atoms, 192 k-points): from 7 s (bands at 18 k-points) to 13 s (bands at 102 k-points) on 4 vCPUs (AMD EPYC), summing to 28 s.", "s-dftd3, D3 dispersion energies at several volumes (8 atoms): 1 s on 4 vCPUs (AMD EPYC).", "Together these used 4.5 vCPU-minutes."]}}